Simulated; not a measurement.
{"formula": "K3PuCl6", "space_group": "R-3", "property": "electric field gradients and quadrupole couplings", "method": {"name": "r²SCAN+U (U = 1 eV on Pu)", "program": "dft", "known_error": "In our tests on 74 crystals, none a known magnet or with a U, 83 quadrupole couplings lay typically 10% from the measured ones, but small ones can be far off, and in four salts with nearly degenerate d orbitals Fe's Mössbauer splittings were mostly 1.6 to 3 times too large."}, "notes": ["The gradients are for atoms at rest. Vzz is the tensor's principal value of largest size. A coupling is the size of eQVzz/h, for the isotope's tabulated quadrupole moment Q (Stone, IAEA, INDC(NDS)-0833, 2021). A site's number counts its element's sites in the structure's order.", "Spin–orbit coupling is left out, which can move the gradients at and beside Pu. In our tests it moved some heavy elements' by next to nothing, and Bi's in Bi₂Se₃ by over half.", "The remaining notes are on the crystal's structure and ground state.", "With spin–orbit coupling a gap in r²SCAN+U is usually too narrow, so it needn't be nearer the real one than the gap without.", "r²SCAN+U can choose the wrong magnetic order, or give one to a crystal that really has none."], "caution": "Some of these results are doubtful; see the notes after them.", "structure": {"cell": {"a": 12.7, "c": 15.079}, "sites": [["K", "18f", 0.0467, 0.2709, 0.2041], ["Pu", "3a", 0, 0, 0], ["Pu", "3b", 0, 0, 0.5], ["Cl", "18f", 0.0221, 0.1928, 0.4029], ["Cl", "18f", 0.0303, 0.1844, 0.8902]], "relaxed_in": "r²SCAN+U (U = 1 eV on Pu)", "starting_structure": "a calculated one from the Alexandria database"}, "values": {"sites": {"K": {"Vzz_1e21_V_per_m2": -0.65, "asymmetry": 0.14, "isotope": "39K", "quadrupole_coupling_size_MHz": 0.941, "highest_NQR_line_MHz": 0.472}, "Pu1": {"Vzz_1e21_V_per_m2": null}, "Pu2": {"Vzz_1e21_V_per_m2": null}, "Cl1": {"Vzz_1e21_V_per_m2": 3.44, "asymmetry": 0.18, "Vzz_axis": "towards a neighbouring Pu", "isotope": "35Cl", "quadrupole_coupling_size_MHz": 6.81, "highest_NQR_line_MHz": 3.42}, "Cl2": {"Vzz_1e21_V_per_m2": 3.42, "asymmetry": 0.35, "Vzz_axis": "towards a neighbouring Pu", "isotope": "35Cl", "quadrupole_coupling_size_MHz": 6.76, "highest_NQR_line_MHz": 3.45}}}, "ground_state": {"method": "r²SCAN+U", "program": "dft", "energy_above_hull_meV_per_atom": 27, "magnetic_order": "ferromagnetic", "kind_of_order_is_decided_in_this_method": false}, "notes_on_the_results": {"notes": ["In 10²¹ V/m², Vzz comes out as +8.63 (asymmetry 0.08) at Pu1 and +15.1 (asymmetry 0.29) at Pu2. That isn't given as a value, since the f shell may be partly filled, and this calculation can't be relied on for which of its orbitals are filled.", "By Löwdin's projections, Cl1's p orbital along the axis of Vzz holds 1.82 electrons, and the two across it 1.89 each on average; Cl2's p orbital along the axis of Vzz holds 1.81 electrons, and the two across it 1.89 each on average. These counts move charge from anions to cations, so they compare only between sites with like neighbours, and to about 0.03 electron. In our tests an imbalance of under 0.2 electron followed the gradient poorly.", "The gradients are those of the magnetic state, whose order, uneven filling of the orbitals or slight distortion can give a site a gradient or an asymmetry that the structure's symmetry forbids. Where it makes a site's atoms differ, the largest is given. Vzz runs from +2.46 to +3.44 at Cl1, from +2.38 to +3.42 at Cl2 and from −0.65 to −0.60 at K. An NQR line leaves out the hyperfine field of that order, which would split it.", "The remaining notes are on the crystal's structure and ground state.", "The ground state's moments on plutonium are the spins alone, without the orbital moments that spin–orbit coupling brings. The real moments on plutonium, and their order, may be quite different, or they may vanish.", "The magnetic order is undecided, since the lowest states are too close to rank with confidence. The spins lie 7.5 Å or more apart and hardly couple, so they would be paramagnetic at all but the lowest temperatures.", "An order of the f orbitals strains the crystal by up to 0.3% and shifts atoms by up to 0.02 Å, which is averaged out in the structure that is given.", "The electrons with a U may settle in several states, and this is the lowest that a search found in this cell."]}, "run_times": {"this_property": ["r²SCAN+U single point with electric field gradients (20 atoms, 72 k-points, spin-polarised): 2.4 min on 16 vCPUs (Intel Xeon).", "r²SCAN+U single point (20 atoms, 72 k-points, spin-polarised): 3.3 min on 16 vCPUs (Intel Xeon).", "Together these used 90 vCPU-minutes."]}}